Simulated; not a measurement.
{"formula": "GaAlAs2", "space_group": "P-4m2", "property": "a dopant's or impurity's charge states, levels and formation energy", "of": {"defect": "Cr on Ga's site"}, "series": ["Guests on Ga's site in GaAlAs2 (P-4m2)", "Cr on Ga's site in different crystals"], "results": {"r²SCAN": {"method": {"name": "r²SCAN supercell at one k-point, searched from several starting structures in PBEsol, corrected for its size, and set against HSE06's band edges, with the energies of the states that are stable or nearly so from a larger supercell of 96 atoms at four k-points", "program": "VASP 6.6.1 for the supercells and the alignment of the band edges, and our DFT code for the host's permittivities, gap in HSE06 and competing phases, with our own scripts for the search, the relaxations and the size correction", "known_error": "As it's run here, against 45 measured levels of 3d metals on a site (19 in Si or Ge), this method was 0.21 eV off on average, or 17% of the gap (101% at worst), and mostly too high, where guessing mid-gap is 24% off. Any that it didn't find in the gap (8) count as at its edge. That missed our pass mark, since it often mistook the change from one guest to another. As it's run here, 30 levels of 3d metals were 0.19 eV from measured ones on average, or 22% of their mean depth, and mostly too high. Any that it didn't find in the gap (1) count as at its edge. The tests of the method as it's run here weren't blind: the calculation, and our rules for which values count, were refined after results on those cases had been seen, though nothing was fitted to them. With earlier builds and no larger supercell, a blind test passed our mark on 28 levels of Ti to Cu, nearly all in tetrahedral semiconductors, whose depths were 0.18 eV from measured ones on average (21% of the mean depth), though both in gaps of over 3.5 eV were 0.8 eV too high. Formation energies were checked only for 8 interstitial 3d metals in Si, and were 0.43 eV (16%) from measured ones on average, and mostly too low.", "formation_energies": "They are VASP's, all raised by 0.01 eV, which is our DFT code's difference from it on single points at a charge of 0, each with its own elements. That is because VASP's PAW files here are lighter."}, "values": {"host_band_gap_in_HSE06_eV": 1.85, "stable_charges": [1, 0, -1, -2], "transition_levels": [{"charges": "+1/0", "above_valence_band_eV": 0.44, "below_conduction_band_eV": 1.41}, {"charges": "0/-1", "above_valence_band_eV": 1.0, "below_conduction_band_eV": 0.85}, {"charges": "-1/-2", "above_valence_band_eV": 1.73, "below_conduction_band_eV": 0.12}], "formation_energy_with_fermi_level_at_valence_band_top_eV": {"+1": 1.03, "0": 1.47, "-1": 2.47, "-2": 4.2}, "formation_energy_with_fermi_level_in_mid_gap_eV": 1.47, "growth_for_these_energies": {"favours_the_defect": "most", "chemical_potentials_from_elements_at_0_K_eV": {"Cr": -0.75, "Ga": -0.86}, "in_equilibrium_with": ["solid CrAs from the Materials Project", "solid GaAs from the Materials Project"]}, "unpaired_electrons": {"+1": 2, "0": 3, "-1": 4, "-2": 5}, "capture_of_a_carrier": {"charge_before": -1, "captures": "hole", "zero_phonon_line_eV": 1.0, "relaxation_energy_eV": 0.1, "mean_phonon_energy_meV": null, "huang_rhys_factor": null, "classical_barrier_to_nonradiative_capture_eV": null, "emission_peak_if_radiative_eV": 0.9, "emission_width_at_300_K_eV": 0.17}}, "bader_charges": {"method": "Bader's partition of r²SCAN's density in our DFT code, on VASP's structures and spins, in units of e. They are usually much smaller than formal charges.", "by_the_cell's_charge": {"+1": {"guest": 1.04, "atom_that_it_replaces": 0.78, "nearest_neighbours": [{"element": "As", "count": 4, "mean_charge": -1.41, "in_the_perfect_crystal": -1.45}]}, "0": {"guest": 1.02, "atom_that_it_replaces": 0.78, "nearest_neighbours": [{"element": "As", "count": 4, "mean_charge": -1.51, "in_the_perfect_crystal": -1.45}]}, "−1": {"guest": 0.93, "atom_that_it_replaces": 0.78, "nearest_neighbours": [{"element": "As", "count": 4, "mean_charge": -1.6, "in_the_perfect_crystal": -1.45}]}, "−2": {"guest": 0.76, "atom_that_it_replaces": 0.78, "nearest_neighbours": [{"element": "As", "count": 4, "mean_charge": -1.66, "in_the_perfect_crystal": -1.45}]}}}, "second_code": {"method": "Our DFT code repeated the stable states in r²SCAN as single points on VASP's structures and spins, with its own PAW files and its own energies of the elements. It then searched each for a lower electronic state, with the spin free and the atoms held. The structures, the band edges, any change in a larger supercell and any hydrogen-like estimate are taken from the first calculation, so those aren't checked.", "levels_above_valence_band": {"(+1/0)": {"VASP_eV": 0.44, "dft_eV": 0.45, "difference_as_percent_of_the_gap": 0.8}, "(0/−1)": {"VASP_eV": 1.0, "dft_eV": 1.01, "difference_as_percent_of_the_gap": 0.5}, "(−1/−2)": {"VASP_eV": 1.73, "dft_eV": 1.75, "difference_as_percent_of_the_gap": 1.1}}, "formation_energy_from_the_elements_in_mid_gap": {"VASP_eV": 1.57, "dft_eV": 1.58, "difference_as_percent": 0.5}, "search_by_charge": {"+1": "It found no state more than 0.05 eV lower.", "0": "It found no state more than 0.05 eV lower.", "−1": "It found no state more than 0.05 eV lower.", "−2": "It found no state more than 0.05 eV lower."}}}, "HSE06": {"method": {"name": "HSE06 supercell at one k-point, with the atoms relaxed from where r²SCAN left them after a search in PBEsol, and corrected for its size, with r²SCAN's changes of energy in a larger supercell of 96 atoms at four k-points", "program": "Our DFT code, after the semilocal runs in VASP 6.6.1, with our own scripts for the search, the relaxations and the size correction", "known_error": "As it's run here, against 45 measured levels of 3d metals on a site (19 in Si or Ge), this method was 0.18 eV off on average, or 16% of the gap (101% at worst), where guessing mid-gap is 24% off. Any that it didn't find in the gap (7) count as at its edge. That missed our pass mark, since it often mistook the change from one guest to another. As it's run here, 30 levels of 3d metals were 0.18 eV from measured ones on average, or 21% of their mean depth. Any that it didn't find in the gap (5) count as at its edge. The tests of the method as it's run here weren't blind: the calculation, and our rules for which values count, were refined after results on those cases had been seen, though nothing was fitted to them."}, "values": {"host_band_gap_eV": 1.85, "stable_charges": [1, 0, -1, -2], "transition_levels": [{"charges": "+1/0", "above_valence_band_eV": 0.18, "below_conduction_band_eV": 1.66}, {"charges": "0/-1", "above_valence_band_eV": 0.8, "below_conduction_band_eV": 1.05}, {"charges": "-1/-2", "above_valence_band_eV": 1.79, "below_conduction_band_eV": 0.06}], "capture_of_a_carrier": {"check_of_the_relaxation_energy": {"method": "r²SCAN in VASP, on its own structures, corrected for each cell's size", "in_the_first_supercell_at_one_k_point_eV": 0.15, "in_96_atoms_with_four_k_points_eV": 0.16}, "charge_before": 0, "captures": "electron", "zero_phonon_line_eV": 1.05, "relaxation_energy_eV": 0.15, "mean_phonon_energy_meV": 30, "huang_rhys_factor": 5.2, "classical_barrier_to_nonradiative_capture_eV": 1.3, "emission_peak_if_radiative_eV": 0.89, "emission_width_at_300_K_eV": 0.22}}}, "DD-RSH-CAM": {"method": {"name": "DD-RSH-CAM supercell at one k-point, with the atoms relaxed from where r²SCAN left them after a search in PBEsol, and corrected for its size, with r²SCAN's changes of energy in a larger supercell of 96 atoms at four k-points", "program": "Our DFT code, after the semilocal runs in VASP 6.6.1, with our own scripts for the search, the relaxations and the size correction", "known_error": "As it's run here, against 42 measured levels of 3d metals on a site (19 in Si or Ge), this method was 0.23 eV off on average, or 19% of the gap (89% at worst), where guessing mid-gap is 24% off. Any that it didn't find in the gap (7) count as at its edge. That missed our pass mark, since it often mistook the change from one guest to another. It gave no value for 3 more. As it's run here, 27 levels of 3d metals were 0.44 eV from measured ones on average, or 51% of their mean depth. We count that as a miss. Any that it didn't find in the gap (7) count as at its edge. It gave no value for 3 more, which may be the harder ones. The tests of the method as it's run here weren't blind: the calculation, and our rules for which values count, were refined after results on those cases had been seen, though nothing was fitted to them."}, "values": {"host_band_gap_eV": 2.01, "stable_charges": null, "transition_levels": [{"charges": "+1/0", "above_valence_band_eV": null, "below_conduction_band_eV": null}, {"charges": "0/-1", "above_valence_band_eV": 0.62, "below_conduction_band_eV": 1.4}], "capture_of_a_carrier": {"check_of_the_relaxation_energy": {"method": "r²SCAN in VASP, on its own structures, corrected for each cell's size", "in_the_first_supercell_at_one_k_point_eV": 0.15, "in_96_atoms_with_four_k_points_eV": 0.16}, "charge_before": 0, "captures": "electron", "zero_phonon_line_eV": 1.4, "relaxation_energy_eV": 0.17, "mean_phonon_energy_meV": 30, "huang_rhys_factor": 5.5, "classical_barrier_to_nonradiative_capture_eV": 2.29, "emission_peak_if_radiative_eV": 1.23, "emission_width_at_300_K_eV": 0.23}}}}, "formation_energy_from_the_elements_in_mid_gap": {"about": "The guest comes from its element at 0 K, and any atom that it replaces returns to its own, so no compound limits their chemical potentials. The Fermi level is in the middle of HSE06's gap, and each method has its own lowest charge there. The elements have r²SCAN's structures and magnetic orders in each method, but for weak moments and moves worth under 0.05 eV, and any change that r²SCAN found in a larger supercell is added in each. Unless it's noted otherwise, the r²SCAN and rev-vdW-DF2 values are VASP's, shifted by our DFT code's difference from it on single points in r²SCAN. The HSE06 value comes from the same code and supercells as its levels, with no dispersion forces. The rev-vdW-DF2 value comes from single points in VASP on r²SCAN's structures and spins, at each charge within 0.5 eV of the lowest in r²SCAN. HSE06's and rev-vdW-DF2's formation energies haven't been checked against measurements. The charge in mid-gap is 0 in r²SCAN, −1 in HSE06, 0 in rev-vdW-DF2. HSE06's value rests on elemental Cr, and a hybrid is poorly suited to a magnetic metal.", "r²SCAN": {"program": "VASP, shifted towards our DFT code", "charge": 0, "energy_eV": 1.58}, "HSE06": {"program": "our DFT code", "charge": -1, "energy_eV": 1.41, "by_charge_with_fermi_level_at_valence_band_top_eV": {"+1": 1.35, "0": 1.54, "−1": 2.34, "−2": 4.12}}, "rev-vdW-DF2": {"program": "VASP, shifted towards our DFT code", "charge": 0, "energy_eV": 1.84}, "agreement": {"on_the_sign": "they agree", "spread_eV": 0.43, "spread_as_percent_of_the_mean_size": 27}}, "explaining_quantities": {"about": "These are for the first supercell, and the charges that came out stable, except those whose energy is only an estimate. Each functional relaxes from the last one's structure, and stops once it's predicted to gain under 8 meV more (16 in r²SCAN, after its first step), so distances may be a few hundredths of an Å off its own minimum, or still the last one's. One k-point can split bonds that should be equal, by as much as 6% for a soft centre in a narrow gap, and so a splitting of that size doesn't show a real distortion. A guest's move off its site may be false too. Orbitals are Kohn–Sham ones at the supercell's one k-point, which misses the band edges, and count from that functional's own valence-band top with no correction for the cell's charge, so they aren't transition levels. The nearest atoms needn't all be bonded.", "host_band_edges_on_r²SCAN's_structure_with_the_mean_potentials_aligned": {"r²SCAN": {"valence_band_top_eV": 0.0, "conduction_band_bottom_eV": 1.45}, "HSE06": {"valence_band_top_eV": -0.2, "conduction_band_bottom_eV": 1.65}}, "host_static_permittivity_in_r²SCAN_principal_values": [11.8, 11.8, 11.8], "r²SCAN": {"moments_and_shares": "within VASP's atomic spheres", "nearest_atoms_of_the_replaced_atom_Å": {"As": [2.46, 2.46, 2.46, 2.46]}, "by_charge": {"+1": {"nearest_atoms_Å": {"As": [2.42, 2.43, 2.43, 2.43]}, "guest_off_its_site_Å": 0.04, "largest_move_of_a_host_atom_Å": 0.07, "the_cell's_moment_μB": 2, "moment_on_the_guest_μB": 2.63, "highest_filled_orbital": {"eV": -0.26, "percent_on_the_guest": 4}, "lowest_empty_orbital": {"eV": 0.49, "percent_on_the_guest": 54}}, "0": {"nearest_atoms_Å": {"As": [2.46, 2.46, 2.47, 2.47]}, "guest_off_its_site_Å": 0.03, "largest_move_of_a_host_atom_Å": 0.08, "the_cell's_moment_μB": 3, "moment_on_the_guest_μB": 2.99, "highest_filled_orbital": {"eV": 0.3, "percent_on_the_guest": 52}, "lowest_empty_orbital": {"eV": 0.71, "percent_on_the_guest": 60}}, "-1": {"nearest_atoms_Å": {"As": [2.48, 2.48, 2.5, 2.5]}, "guest_off_its_site_Å": 0.01, "largest_move_of_a_host_atom_Å": 0.07, "the_cell's_moment_μB": 4, "moment_on_the_guest_μB": 3.28, "highest_filled_orbital": {"eV": 0.73, "percent_on_the_guest": 63}, "lowest_empty_orbital": {"eV": 1.23, "percent_on_the_guest": 65}}, "-2": {"nearest_atoms_Å": {"As": [2.5, 2.5, 2.5, 2.5]}, "guest_off_its_site_Å": 0.02, "largest_move_of_a_host_atom_Å": 0.06, "the_cell's_moment_μB": 5, "moment_on_the_guest_μB": 3.54, "highest_filled_orbital": {"eV": 1.37, "percent_on_the_guest": 69}, "lowest_empty_orbital": {"eV": 2.18, "percent_on_the_guest": 3}}}}, "HSE06": {"moments_and_shares": "Hirshfeld's and Voronoi's, in our DFT code", "nearest_atoms_of_the_replaced_atom_Å": {"As": [2.46, 2.46, 2.46, 2.46]}, "by_charge": {"+1": {"nearest_atoms_Å": {"As": [2.44, 2.44, 2.45, 2.45]}, "guest_off_its_site_Å": 0.05, "largest_move_of_a_host_atom_Å": 0.07, "the_cell's_moment_μB": 2, "moment_on_the_guest_μB": 3.12, "highest_filled_orbital": {"eV": -0.28, "percent_on_the_guest": 2}, "lowest_empty_orbital": {"eV": 0.78, "percent_on_the_guest": 35}}, "0": {"nearest_atoms_Å": {"As": [2.47, 2.47, 2.48, 2.48]}, "guest_off_its_site_Å": 0.03, "largest_move_of_a_host_atom_Å": 0.09, "the_cell's_moment_μB": 3, "moment_on_the_guest_μB": 3.37, "highest_filled_orbital": {"eV": -0.04, "percent_on_the_guest": 21}, "lowest_empty_orbital": {"eV": 1.15, "percent_on_the_guest": 42}}, "-1": {"nearest_atoms_Å": {"As": [2.49, 2.49, 2.52, 2.53]}, "guest_off_its_site_Å": 0.02, "largest_move_of_a_host_atom_Å": 0.08, "the_cell's_moment_μB": 4, "moment_on_the_guest_μB": 3.7, "highest_filled_orbital": {"eV": 0.31, "percent_on_the_guest": 32}, "lowest_empty_orbital": {"eV": 1.9, "percent_on_the_guest": 54}}, "-2": {"nearest_atoms_Å": {"As": [2.51, 2.51, 2.51, 2.51]}, "guest_off_its_site_Å": 0.01, "largest_move_of_a_host_atom_Å": 0.06, "the_cell's_moment_μB": 5, "moment_on_the_guest_μB": 4.15, "highest_filled_orbital": {"eV": 1.15, "percent_on_the_guest": 48}, "lowest_empty_orbital": {"eV": 2.55, "percent_on_the_guest": 2}}}}, "DD-RSH-CAM": {"moments_and_shares": "Hirshfeld's and Voronoi's, in our DFT code", "nearest_atoms_of_the_replaced_atom_Å": {"As": [2.46, 2.46, 2.47, 2.47]}, "by_charge": {"+1": {"is_settled": false, "nearest_atoms_Å": {"As": [2.47, 2.47, 2.49, 2.49]}, "guest_off_its_site_Å": 0.08, "largest_move_of_a_host_atom_Å": 0.09, "the_cell's_moment_μB": 2, "moment_on_the_guest_μB": 3.45, "highest_filled_orbital": {"eV": -0.25, "percent_on_the_guest": 2}, "lowest_empty_orbital": {"eV": 0.71, "percent_on_the_guest": 15}}, "0": {"is_settled": false, "nearest_atoms_Å": {"As": [2.49, 2.49, 2.52, 2.52]}, "guest_off_its_site_Å": 0.04, "largest_move_of_a_host_atom_Å": 0.12, "the_cell's_moment_μB": 3, "moment_on_the_guest_μB": 3.57, "highest_filled_orbital": {"eV": -0.16, "percent_on_the_guest": 12}, "lowest_empty_orbital": {"eV": 0.94, "percent_on_the_guest": 23}}, "-1": {"is_settled": false, "nearest_atoms_Å": {"As": [2.51, 2.52, 2.55, 2.55]}, "guest_off_its_site_Å": 0.02, "largest_move_of_a_host_atom_Å": 0.1, "the_cell's_moment_μB": 4, "moment_on_the_guest_μB": 3.76, "highest_filled_orbital": {"eV": 0.05, "percent_on_the_guest": 18}, "lowest_empty_orbital": {"eV": 2.46, "percent_on_the_guest": 45}}}}}, "structure": {"host": {"relaxed_in": "r²SCAN", "relaxed_by": "our DFT code", "cell": {"a": 4.014, "c": 5.669}, "sites": [["Ga", "1a", 0, 0, 0], ["Al", "1c", 0.5, 0.5, 0.5], ["As", "2g", 0, 0.5, 0.2507]], "starting_structure": "an ordered model of a disordered alloy, made by putting other elements into a structure from the Materials Project or the Crystallography Open Database and relaxing it with the learned potential PET-OMat"}, "defect_in_r²SCAN": {"supercell_vectors_Å": [[-4.014, -8.028, -5.669], [4.014, -8.028, 5.669], [-8.028, 4.014, 5.669]], "the_16_nearest_atoms_from_the_guest_by_charge_Å": {"+1": [["As", 1.96, -0.01, -1.43], ["As", -1.97, 0.0, -1.42], ["As", -0.01, 2.01, 1.36], ["As", 0.0, -2.02, 1.35], ["Al", 2.02, 1.99, 2.79], ["Al", 2.02, -2.0, 2.79], ["Al", -2.02, -2.01, 2.8], ["Al", -2.03, 1.99, 2.8], ["Ga", 4.02, -0.01, -0.01], ["Ga", -4.03, 0.0, 0.0], ["Al", -1.98, 2.02, -2.87], ["Al", -1.98, -2.02, -2.88], ["Al", 1.98, -2.03, -2.87], ["Al", 2.0, 2.02, -2.87], ["Ga", 0.01, 4.05, -0.08], ["Ga", 0.0, -4.06, -0.08]], "0": [["As", -1.96, -0.01, -1.49], ["As", 1.95, -0.01, -1.51], ["As", -0.01, 1.99, 1.47], ["As", -0.01, -1.99, 1.47], ["Ga", 3.94, -0.01, -0.02], ["Ga", 0.01, 3.96, -0.02], ["Ga", -3.96, -0.02, -0.03], ["Ga", -0.01, -3.97, -0.02], ["Al", 2.01, 2.02, 2.85], ["Al", 2.0, -2.02, 2.85], ["Al", -2.02, 2.01, 2.85], ["Al", -2.02, -2.02, 2.85], ["Al", -2.01, 2.0, -2.88], ["Al", 2.0, 2.0, -2.9], ["Al", -2.0, -2.03, -2.89], ["Al", 2.0, -2.03, -2.9]], "-1": [["As", 0.01, 1.98, 1.5], ["As", 0.02, -1.98, 1.5], ["As", -2.04, 0.0, -1.44], ["As", 2.05, -0.01, -1.43], ["Ga", 0.01, -3.95, 0.03], ["Ga", -0.01, 3.95, 0.03], ["Al", -2.02, -1.98, -2.83], ["Ga", -4.01, 0.0, -0.03], ["Al", 2.04, 1.97, -2.83], ["Al", -2.03, 1.98, -2.83], ["Al", 2.04, -1.99, -2.84], ["Ga", 4.02, 0.01, -0.01], ["Al", -1.99, -2.01, 2.86], ["Al", -1.99, 2.03, 2.87], ["Al", 2.01, 2.03, 2.87], ["Al", 2.02, -2.02, 2.87]], "-2": [["As", -2.04, -0.02, -1.44], ["As", 2.04, 0.0, -1.44], ["As", 0.0, 2.03, 1.46], ["As", -0.01, -2.03, 1.46], ["Ga", -0.03, 3.98, 0.06], ["Al", 2.02, 1.97, -2.82], ["Ga", 0.0, -3.99, 0.06], ["Al", -2.05, 1.96, -2.81], ["Al", 2.03, -1.98, -2.82], ["Ga", 4.0, 0.01, -0.02], ["Al", -2.05, -1.98, -2.81], ["Ga", -4.01, 0.0, -0.05], ["Al", -1.98, 2.04, 2.83], ["Al", 1.97, -2.04, 2.85], ["Al", -1.98, -2.03, 2.84], ["Al", 1.97, 2.05, 2.85]]}}}, "notes": {"on all the methods": ["Charges from +3 to −3 were calculated, in a supercell of 48 atoms whose images lie 10.6 Å apart. There, at one mean-value k-point, away from Γ, VASP relaxed 52 defect structures with PBEsol, and then, with r²SCAN, the best at each charge that the defect held. A relaxation stops, often at its first step in the second functional, once it is predicted to gain under 4 meV more in the first or 8 meV in the second (16 after its first step), and that gain is counted. One that runs out of steps may have up to 50 meV left. The size correction (after Kumagai and Oba) uses a static permittivity of 11.8. Of the structures in PBEsol, 16 began from random distortions, at charges of +1, 0, −1 and −2. Where PBEsol left other forms near the best there, the lowest few were relaxed in r²SCAN too. That stage found no clearly lower state that is counted.", "Only the nearest neighbours are listed, so longer bonds may be left out.", "Every value leaves out spin–orbit coupling, which in r²SCAN narrows the host's gap by 0.10 eV (7%).", "The host was relaxed with its symmetry kept. On a coarser k-mesh that both codes took, VASP's gap with the supercell's PAW files differs from our DFT code's in HSE06 by −0.003 eV (−0.2%), and in DD-RSH-CAM by −0.003 eV (−0.2%).", "DD-RSH-CAM's share of exact exchange comes from the electronic permittivity in r²SCAN, and wasn't made self-consistent. Fitted to the screening in the random-phase approximation on r²SCAN's bands, its inverse range is 1.20 Å⁻¹.", "The search can still miss a lower structure. In 91 settled defects of a random sample, twelve further random starting structures at each charge that they held lowered the least energy at some Fermi level by over 0.1 eV in 11, in r²SCAN's first supercell. The median of those falls was 0.4 eV (17% of the gap), and the largest 1.9 eV. Counting unstable charges too, 27 of 424 states fell by over 0.1 eV. This record's values include no such further random structures.", "To scale any error here, 0.1 eV is 5.4% of this crystal's gap in HSE06. The tests and other runs of ours that the methods' notes cite mostly used earlier builds of the programs."], "on r²SCAN": ["Aligned by the mean electrostatic potential, HSE06's valence-band top lies 0.20 eV below r²SCAN's, and its conduction-band bottom 0.19 eV above r²SCAN's, whose gap is 1.45 eV with the supercell's settings. Unless it is said below, a deep level stays put while those edges move, so its depth changes by that edge's shift.", "With r²SCAN, VASP also relaxed the states that are stable or nearly so in a larger supercell, of 96 atoms whose images lie 13.9 Å apart, and corrected them likewise. That changed their energies by +0.11 eV at +1, +0.11 eV at 0, +0.10 eV at −1 and −0.04 eV at −2. In that cell they and the perfect crystal were last relaxed with four k-points in place of one, which by itself changed their energies by up to 0.08 eV. The results include those changes, while the structures and the relaxation that follows a capture are the first cell's. Any other charge takes the change of the nearest one that was repeated. Counting from the valence-band top, the first cell alone gave (+1/0) at 0.44 eV; (0/−1) at 1.01 eV. A still larger cell might move (−1/−2) and the formation energy by up to as much again, either way.", "At a charge of +1, with two unpaired electrons and 80% of the atoms' spin on one Cr, it has 4 As at 2.43 Å, where Ga had 4 As at 2.46 Å. At a charge of 0, with three unpaired electrons and 86% of the atoms' spin on one Cr, it has 4 As at 2.47 Å, where Ga had 4 As at 2.46 Å. At a charge of −1, with four unpaired electrons and 91% of the atoms' spin on one Cr, it has 4 As at 2.49 Å, where Ga had 4 As at 2.46 Å. At a charge of −2, with five unpaired electrons and 90% of the atoms' spin on one Cr, it has 4 As at 2.50 Å, where Ga had 4 As at 2.46 Å.", "These energies put the crystal 4 meV per atom above its competing phases of other formulas, which is within the functional's error, so it is taken as level with them, which narrows the chemical potentials' range or fixes them.", "At a charge of −1 the defect can capture a hole from the valence-band top, which frees 1.00 eV. The atoms then move, by 2.0 amu^½ Å in mass-weighted distance, and give 0.10 eV to phonons, so the emission peaks at 0.90 eV. Of that relaxation, 0.03 eV is the correction for the cell's size, mostly for the ions' polarisation beyond it. The motion and its forces are only those within the cell. They relax too little within the cell for the phonons' energy to be told from noise, but by a classical estimate the band is 0.17 eV wide at half its height at 300 K. As it came, that energy is 32 meV, for a Huang–Rhys factor of 3.2, which is only for information. The two states' parabolas cross 2.0 eV up, which is the classical barrier to capture without light. Any error in HSE06's gap passes into these energies. This isn't the light of a transition within Cr's own d or f shells, which wasn't calculated. With so little relaxation the barrier can't be told from noise either. In our tests of an earlier version of this method in GaN, emission peaks were 0.15 to 0.9 eV too low, or 4 to 26% of its gap.", "Where Cr has a partly filled d or f shell, its levels are less sure, since r²SCAN misplaces such a shell. That near the conduction-band bottom, and at so high a charge, (−1/−2) may not lie in the gap at all, given the error of the correction for the cell's size.", "No formation energy is given at a charge of +3 or −3, where the spin that lay lowest in PBEsol had some of its charge in a band, so that the one that was kept may be an excited state.", "The level (−1/−2) lies inside r²SCAN's own conduction band, and would leave the gap if it moved with that edge to HSE06's.", "The chemical potentials rest on energies at 0 K in r²SCAN, by our DFT code, of the elements, the host and any competing phases, each relaxed within its symmetry and searched for lower magnetic states in small cells. Those phases were picked from lists of known and predicted crystals by earlier calculations and learned potentials' estimates, so one may have been missed. Unmeasured cells that seem to be only the host with a little of the guest weren't counted.", "The formation energy depends only on the difference between the two chemical potentials, and other pairs may give the same."], "on HSE06": ["Our DFT code then relaxed the perfect cell and eight of the defect's structures in HSE06, on the same lattice. The perfect cell's atoms hardly moved. The valence-band top and the gap of 1.85 eV are HSE06's by our DFT code for the crystal's own cell, whose atoms were relaxed likewise, but on a k-mesh and with its symmetry kept. That hardly changed the gap.", "At each structure's end our DFT code searched for a lower electronic state, with the net spin free. The atoms were held in that search, so it can miss a state that is lower only once they have moved. At a charge of +3 it found a state 1.09 eV lower, with a net moment of 2.0 μB, which isn't counted, since a carrier is in a band or a wide orbital there, which gains too much by exchange with itself in so small a cell. At a charge of −3 it found a state 2.36 eV lower, with a net moment of 4.0 μB, which isn't counted, since a carrier is in a band or a wide orbital there, which gains too much by exchange with itself in so small a cell.", "With r²SCAN, VASP also relaxed the states that are stable or nearly so in a larger supercell, of 96 atoms whose images lie 13.9 Å apart, and corrected them likewise. That changed their energies by +0.11 eV at +1, +0.11 eV at 0, +0.10 eV at −1 and −0.04 eV at −2. In that cell they and the perfect crystal were last relaxed with four k-points in place of one, which by itself changed their energies by up to 0.08 eV. HSE06 wasn't run in that cell, and its energies at those charges are given the same changes. A still larger cell might move a level by up to as much again, either way. Any other charge takes the change of the nearest one that was repeated.", "As the Fermi level rises through the gap, the defect's charge goes from +1 to 0, then −1, then −2. (+1/0) lies 0.18 eV above the valence-band top and 1.66 eV below the conduction-band bottom. (0/−1) lies 0.80 eV above the valence-band top and 1.05 eV below the conduction-band bottom. (−1/−2) lies 1.79 eV above the valence-band top and 0.06 eV below the conduction-band bottom.", "Counting from the valence-band top, the study from r²SCAN's energies, in the same gap, has (+1/0) at 0.44 eV; (0/−1) at 1.00 eV; (−1/−2) at 1.73 eV.", "At a charge of +1, with two unpaired electrons and 74% of the atoms' spin on one Cr, it has 4 As at 2.45 Å, where Ga had 4 As at 2.46 Å. At a charge of 0, with three unpaired electrons and 89% of the atoms' spin on one Cr, it has 4 As at 2.48 Å, where Ga had 4 As at 2.46 Å. At a charge of −1, with four unpaired electrons and 92% of the atoms' spin on one Cr, it has 4 As at 2.49 to 2.53 Å, where Ga had 4 As at 2.46 Å. At a charge of −2, with five unpaired electrons and 83% of the atoms' spin on one Cr, it has 4 As at 2.51 Å, where Ga had 4 As at 2.46 Å.", "The defect's own relaxation in HSE06 gained 0.04 eV at +3, 0.01 eV at +1, 0.00 eV at 0, 0.01 eV at −1, 0.01 eV at −2 and 0.08 eV at −3.", "At a charge of 0 the defect can capture an electron from the conduction-band bottom, which frees 1.05 eV. The atoms then move, by 2.1 amu^½ Å in mass-weighted distance, and give 0.15 eV to phonons, so the emission peaks at 0.89 eV. Of that relaxation, 0.04 eV is the correction for the cell's size, mostly for the ions' polarisation beyond it. The motion and its forces are only those within the cell. By the forces that set off that motion, the phonons' mean energy is 30 meV, and so the Huang–Rhys factor is 5.2. That makes the band 0.16 eV wide at half its height in the cold, and 0.22 eV at 300 K. The two states' parabolas cross 1.3 eV up, which is the classical barrier to capture without light. Any error in HSE06's gap passes into these energies. Stiff modes rule the phonons' mean energy, so the Huang–Rhys factor is a lower bound. This isn't the light of a transition within Cr's own d or f shells, which wasn't calculated. This hybrid's light, as it's calculated here, wasn't checked against measurement.", "Where Cr has a partly filled d or f shell, its levels are less sure, since its starting structures and spins come from semilocal functionals, and a hybrid too can misplace such a shell. That near the conduction-band bottom, and at so high a charge, (−1/−2) may not lie in the gap at all, given the error of the correction for the cell's size."], "on DD-RSH-CAM": ["Our DFT code then relaxed the perfect cell and eight of the defect's structures in DD-RSH-CAM, on the same lattice. The perfect cell's atoms moved by up to 0.01 Å, which gained 0.01 eV, and the defect's structures were given the same moves beforehand. The valence-band top and the gap of 2.01 eV are DD-RSH-CAM's by our DFT code for the crystal's own cell, whose atoms were relaxed likewise, but on a k-mesh and with its symmetry kept. That narrowed the gap by 0.01 eV. DD-RSH-CAM's share of exact exchange falls from 100% at short range to 10% at long range, which is the inverse of the crystal's electronic permittivity, and is half way between at 0.4 Å.", "A carrier is widely spread in the hybrid. In so small a cell such a hole's exchange with itself and the size correction tend to make its level too deep, and it may really be shallow. The levels beside a charge of +1 aren't settled.", "At each structure's end our DFT code searched for a lower electronic state, with the net spin free. The atoms were held in that search, so it can miss a state that is lower only once they have moved. At a charge of −3 it found a state 3.03 eV lower, with a net moment of 4.0 μB, which isn't counted, since a carrier is in a band or a wide orbital there, which gains too much by exchange with itself in so small a cell.", "With r²SCAN, VASP also relaxed the states that are stable or nearly so in a larger supercell, of 96 atoms whose images lie 13.9 Å apart, and corrected them likewise. That changed their energies by +0.11 eV at +1, +0.11 eV at 0, +0.10 eV at −1 and −0.04 eV at −2. In that cell they and the perfect crystal were last relaxed with four k-points in place of one, which by itself changed their energies by up to 0.08 eV. DD-RSH-CAM wasn't run in that cell, and its energies at those charges are given the same changes. A still larger cell might move a level by up to as much again, either way. Any other charge takes the change of the nearest one that was repeated.", "As the Fermi level rises through the gap, the defect's charge seems to go from +1 to 0, then −1. (+1/0) isn't settled, and came out 0.07 eV above the valence-band top and 1.94 eV below the conduction-band bottom. (0/−1) lies 0.62 eV above the valence-band top and 1.40 eV below the conduction-band bottom.", "Counting from the valence-band top, the study from r²SCAN's energies, in HSE06's gap of 1.8 eV, has (+1/0) at 0.44 eV; (0/−1) at 1.00 eV; (−1/−2) at 1.73 eV. That puts (+1/0) 1.41 eV, (0/−1) 0.84 eV and (−1/−2) 0.12 eV below HSE06's conduction-band bottom.", "At a charge of +1, with two unpaired electrons and 70% of the atoms' spin on one Cr, it has 4 As at 2.48 Å, where Ga had 4 As at 2.46 Å. At a charge of 0, with three unpaired electrons and 86% of the atoms' spin on one Cr, it has 4 As at 2.49 to 2.52 Å, where Ga had 4 As at 2.46 Å. At a charge of −1, with four unpaired electrons and 93% of the atoms' spin on one Cr, it has 4 As at 2.51 to 2.55 Å, where Ga had 4 As at 2.46 Å.", "In DD-RSH-CAM some of the charge is in a band at a charge of +3, so that state is left out.", "The defect's own relaxation in DD-RSH-CAM gained 0.07 eV at +1, 0.04 eV at 0, 0.03 eV at −1, 0.01 eV at −2 and 0.27 eV at −3. At a charge of +1 a carrier has a wide orbital, which in so small a cell gains up to 0.19 eV too much by exchange with itself, so it may be bound that much less.", "At a charge of 0 the defect can capture an electron from the conduction-band bottom, which frees 1.40 eV. The atoms then move, by 2.2 amu^½ Å in mass-weighted distance, and give 0.17 eV to phonons, so the emission peaks at 1.23 eV. Of that relaxation, 0.04 eV is the correction for the cell's size, mostly for the ions' polarisation beyond it. The motion and its forces are only those within the cell. By the forces that set off that motion, the phonons' mean energy is 30 meV, and so the Huang–Rhys factor is 5.5. That makes the band 0.17 eV wide at half its height in the cold, and 0.23 eV at 300 K. The two states' parabolas cross 2.3 eV up, which is the classical barrier to capture without light. Any error in DD-RSH-CAM's gap passes into these energies. Stiff modes rule the phonons' mean energy, so the Huang–Rhys factor is a lower bound. This isn't the light of a transition within Cr's own d or f shells, which wasn't calculated. This hybrid's light, as it's calculated here, wasn't checked against measurement.", "Where Cr has a partly filled d or f shell, its levels are less sure, since its starting structures and spins come from semilocal functionals, and a hybrid too can misplace such a shell."]}, "run_times": ["HSE06 single point, with a search for lower states, in our DFT code, 2 runs (48 atoms): 212 to 489 s each on 8 vCPUs (AMD EPYC).", "HSE06 relaxation, with a search for lower states, in our DFT code, 9 runs (48 atoms): 198 to 1,376 s each on 8 vCPUs (AMD EPYC, Intel Xeon).", "HSE06 band edges of the host in our DFT code, 2 runs (4 atoms): 8 to 16 s each on 16 vCPUs (Intel Xeon).", "HSE06 relaxation of the host's own cell in our DFT code (4 atoms): 9 s on 8 vCPUs (AMD EPYC).", "DD-RSH-CAM single point, with a search for lower states, in our DFT code, 2 runs (48 atoms): 738 to 998 s each on 8 vCPUs (AMD EPYC, Intel Xeon).", "DD-RSH-CAM relaxation, with a search for lower states, in our DFT code, 9 runs (48 atoms): 225 to 2,919 s each on 8 vCPUs (AMD EPYC, Intel Xeon).", "DD-RSH-CAM band edges of the host in our DFT code, 2 runs (4 atoms): 8 to 19 s each on 16 vCPUs (AMD EPYC, Intel Xeon).", "DD-RSH-CAM relaxation of the host's own cell in our DFT code (4 atoms): 11 s on 8 vCPUs (AMD EPYC).", "HSE06 single point of a reference in our DFT code, 2 runs (2 to 4 atoms): 28 to 29 s each on 8 vCPUs (AMD EPYC).", "r²SCAN single point, with a search for lower states, in our DFT code, 5 runs (48 atoms): 115 to 357 s each on 8 vCPUs (AMD EPYC, Intel Xeon).", "r²SCAN single point of a reference in our DFT code, 2 runs (2 to 4 atoms): 5 to 8 s each on 8 vCPUs (AMD EPYC)."]}